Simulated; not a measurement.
{"formula": "LiAl3", "space_group": "Pm-3m", "property": "relaxed structure and ground state", "method": {"name": "r²SCAN0", "program": "dft", "in_general": "The crystal is relaxed with density functional theory in a plane-wave PAW code, using r²SCAN0, a hybrid of r²SCAN with a quarter of exact exchange, with spin. DFT starts from a learned potential's guess (PET-MAD or PET-OMat) where that lies near the starting structure, and from the starting structure too where the guess goes far. A few collinear magnetic orders are tried wherever a moment survives, and the relaxation keeps the starting symmetry unless such an order lowers it. All this is at 0 K, for perfectly ordered crystals, without zero-point energy, spin–orbit coupling, a Hubbard U or long-range dispersion forces. Here r²SCAN relaxes each crystal first and searches its magnetic orders. r²SCAN0 then relaxes it again on a coarser k-mesh, and its energy is corrected to the usual mesh by the change that r²SCAN shows between the two. In HSE06, where we tested it, that leaves an error of about 2 meV per atom in an insulator, and up to 20 in a metal. Where both functionals give a crystal no moments and a gap of over 0.15 eV, and r²SCAN shows that the coarser mesh displaces its structure, that is corrected in the same way."}, "notes": ["r²SCAN0 began from r²SCAN's result, and ran on a coarser k-mesh. Its energy is corrected to the usual mesh by the change that r²SCAN shows between the two, which in a metal leaves it uncertain by 5 to 20 meV per atom."], "values": {"volume_Å3_per_atom": 16.01, "density_g_per_cm3": 2.28, "formation_energy_eV_per_atom": -0.087, "band_gap_eV": 0.0, "magnetic_order": "none"}, "structure": {"cell": {"a": 4}, "sites": [["Li", "1a", 0, 0, 0], ["Al", "3c", 0, 0.5, 0.5]], "relaxed_in": "r²SCAN0", "starting_structure": "a calculated one from the Materials Project", "before_relaxation": {"space_group": "Pm-3m", "cell": {"a": 3.996}, "sites": [["Li", "1a", 0, 0, 0], ["Al", "3c", 0, 0.5, 0.5]]}}, "notes_on_the_results": {"notes": ["Relaxed LiAl₃: space group Pm-3m, 4 atoms in the primitive cell, 16.01 Å³ per atom, 2.28 g/cm³", "Neighbours: Li has 12 Al at 2.83 Å [cuboctahedron]. Al has 4 Li at 2.83 Å and 8 Al at 2.83 Å [cuboctahedron].", "Formation energy: −0.087 eV per atom, from bcc Li (space group Im-3m) and fcc Al (space group Fm-3m).", "Magnetism: no moments.", "r²SCAN had relaxed the crystal to 16.01 Å³ per atom.", "Band gap (r²SCAN0): none, so it is a metal."]}, "run_times": {"this_calculation": ["r²SCAN single point, 5 runs (4 atoms): from 3 s (128 k-points, spin-polarised) to 5 s (3,456 k-points) on 4 vCPUs, summing to 20 s.", "r²SCAN relaxation, 2 runs (4 atoms): 7 s (3,456 k-points, 4 steps) and 8 s (686 k-points, 3 steps) on 4 vCPUs (Intel Xeon).", "r²SCAN0 relaxation (4 atoms, 500 k-points, 2 steps): 33 s on 16 vCPUs (Intel Xeon).", "Together these used 11 vCPU-minutes."]}}